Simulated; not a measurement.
{"property": "adsorption energy", "adsorbate": "AsH3", "adsorbate_name": "arsine", "adsorbate_formula": "H3As", "surface": "bare hexagonal La₂O₃(0001)", "series": ["Adsorption of the hydrides of Ge, As, Se and Br on bare hexagonal La₂O₃(0001), changing the element", "Adsorption of the hydrides of group 15 on bare hexagonal La₂O₃(0001), changing the element", "Adsorption of AsH3 on bare oxides, changing the oxide"], "definition": "The energy of the slab with one adsorbate, less those of the relaxed clean slab and the free adsorbate, so that a negative one means binding. It has no zero-point, thermal or spin–orbit term.", "method": "Plane-wave PAW DFT, with a dipole correction and Gaussian smearing of 0.01 eV, extrapolated to none. r²SCAN+rVV10 relaxed the slabs at a cutoff of 570 eV with the Γ point. rev-vdW-DF2, RPBE-D3, HSE06-D3 and ωB97M-V are self-consistent single points on those structures, at 510 eV (570 for ωB97M-V). D3 is the dftd3 library's, with zero damping for RPBE and Becke–Johnson damping for HSE06. The free adsorbate is in a box, at Γ. The DFT code's cutoffs are the middle of a smooth edge, and its single points have its search for lower electronic states. The slab's runs have no spin, and that with the adsorbate was tested for a magnetic state.", "slab": "The slab was cut from the bulk crystal, with 2 layers of five planes, of which the lowest is held. Its back is bare and relaxed. Its cell has 54 O and 36 La, and one adsorbate on one side, which is 0.83 per nm².", "search": "The learned potential PET-MAD with D3 proposed poses from 80 starts and 48 further moves. DFT took a few steps in 10 trials, and went on to relax 4. The search was for the whole molecule, and didn't look for its reactions, whose products may lie much lower. Starts were put in contact, so a barrier may lie between the gas and a structure here.", "known_errors": "Against 25 measured energies of small molecules on bare MgO, TiO₂ and ZnO, r²SCAN+rVV10 passed our check. It missed them by 0.12 eV on average (20% of their mean), always binding too strongly, and changes between like cases by 0.08 eV (23%). The other methods' errors in the energies were 9% in rev-vdW-DF2, 17% in RPBE-D3, 24% in HSE06-D3 and 19% in ωB97M-V. None of those adsorbates had As, so this case counts as unchecked. In 76 adsorptions of molecules on silicon and, less often, its oxide and nitride, mostly weak ones, the mean differences from our values corrected to CCSD(T) were 8% (0.05 eV) for r²SCAN+rVV10, 10% for rev-vdW-DF2, 12% for ωB97M-V, 15% for RPBE-D3 and 17% for HSE06-D3. In 70 random cases, two searches that were at least as thorough as this one differed by over 0.05 eV in five (by up to 1.2 eV, or about 50%), and in a sixth only one of them found a minimum with the molecule whole. So a lower structure is missed in a few per cent or more. In 25 cases, 1.3 to 2 times the area moved the energy by 0.02 eV on average (1%), and 0.19 at most. In 27 cases on nine crystalline faces, a slab half as thick again moved it by 0.01 eV on average (1%) and 0.08 at most, but on rutile TiO₂(110) the thickness moved it by up to 0.3 eV (12%).", "adsorption_energy_eV": {"r²SCAN+rVV10": -0.36, "rev-vdW-DF2": -0.3, "RPBE-D3": -0.33, "HSE06-D3": -0.51, "ωB97M-V": -0.38}, "agreement": "The 5 functionals agree on the sign. They span 0.21 eV, or 58% of r²SCAN+rVV10's value.", "in_r²SCAN+rVV10": {"geometry": {"about": "A bond here is a distance within 0.4 Å of the sum of two covalent radii, or 0.3 Å with H.", "binding": "Its As is bonded to 1 La of the surface.", "bonds_to_the_surface": {"adsorbate As (which had bonds to 3 H) to surface La (which had bonds to 6 O)": {"ang": [3.37], "bond_index_ICOBI": [null]}}, "height_of_its_lowest_As_over_the_outermost_O_ang": 2.66, "its_most_changed_bonds_free_and_adsorbed_ang": {"As–H": [[1.516, 1.512], [1.516, 1.519], [1.516, 1.514]]}, "angles_free_and_adsorbed_deg": {"at its bonded As": [[91.4, 91.4, 91.5], [93.1, 93.3, 93.5]]}, "largest_move_in_the_slab_but_for_H_ang": {"La": 0.02}, "shortest_distance_to_its_periodic_images_ang": 9.74}, "parts_of_the_energy_eV": {"straining_the_slab": 0.01, "straining_the_adsorbate": 0.01, "joining_the_two_in_those_shapes": -0.38}, "rVV10's_term_within_the_whole_eV": -0.16, "bader_charges_e": {"net_on_the_adsorbate's_atoms": 0.01, "at_its_closest_bonds_before_and_after": {"adsorbate As (which had bonds to 3 H)": [0.75, 0.76], "surface La (which had bonds to 6 O)": [2.09, 2.07]}}, "dipole_of_the_free_adsorbate_debye": 0.24, "shift_of_the_vacuum_level_on_adsorption_eV": -0.11, "vibrations": {"about": "Harmonic and unscaled. The slab is fixed but for atoms bonded to the adsorbate (unless 6.5 or more times as heavy as their partner), so some modes are partly the slab's. The zero-point change is with all of it fixed. The adsorbed list has only modes with over 12% of their kinetic energy on the adsorbate. Modes against the surface are rough, and those under 100 cm⁻¹ aren't listed.", "free_per_cm": [2204, 2204, 2187, 1021, 1020, 929], "adsorbed_per_cm": [2218, 2200, 2172, 1013, 1007, 918, 248, 204, 157, 135], "change_of_zero_point_energy_on_adsorption_eV": 0.04}, "structure": {"about": "In Å, from the slab's nearest atom, with z along the outward normal.", "cell_ang": [[11.786, 0.0, 0.0], [-5.893, 10.207, 0.0], [0.0, 0.0, 27.0]], "adsorbate": ["As -0.48 1.52 2.67", "H -1.78 0.74 2.57", "H 0.27 0.36 3.27", "H -0.84 2.12 4.02"], "nearest_atoms_of_the_slab": ["O 0.00 0.00 0.00", "La 0.00 2.30 -0.57", "O -3.93 0.02 0.03", "O -1.98 3.43 -0.01", "La -1.97 -1.12 -0.60", "O 1.98 3.43 -0.01", "La -3.93 2.28 -0.60", "La 1.97 -1.12 -0.60", "O -1.98 1.15 -2.10", "O -1.97 -3.38 0.01"]}}, "orbital_levels_from_the_vacuum_eV": {"about": "A thin slab's edges differ from a thick crystal's, and may be those of either face. An empty level within 1.2 eV of the vacuum is left out.", "r²SCAN+rVV10": {"clean_slab_over_the_whole_zone": {"highest_filled": -5.74, "lowest_empty": -1.34}, "free_adsorbate": {"highest_filled": -7.06}, "clean_slab_on_the_mesh": {"highest_filled": -5.81, "lowest_empty": -1.34}, "with_the_adsorbate_on_the_mesh": {"highest_filled": -5.69, "lowest_empty": -1.23, "shares_of_those_on_the_adsorbate": [0.01, 0.0]}}, "HSE06": {"clean_slab_over_the_whole_zone": {"highest_filled": -6.36}, "free_adsorbate": {"highest_filled": -7.54}, "clean_slab_on_the_mesh": {"highest_filled": -6.44}, "with_the_adsorbate_on_the_mesh": {"highest_filled": -6.32, "shares_of_those_on_the_adsorbate": [0.03]}}}, "runs_below": "They are those on the slab with its adsorbate, and any that ran out of memory. The references' had like inputs, and are left out with their warnings. The first steps were stopped after six on purpose, which the DFT code can call a failure.", "run_times": ["search for poses with the learned potential PET-MAD-S 1.6.0 and D3 (94 atoms): 501 s on 16 vCPUs (Intel Xeon).", "r²SCAN+rVV10 first steps from several poses in the DFT code, 3 runs (94 atoms): 215 to 938 s each on 8 vCPUs (Intel Xeon).", "r²SCAN+rVV10 relaxation, 4 runs (94 atoms): 45 to 173 s each on 8 vCPUs (AMD EPYC, Intel Xeon).", "r²SCAN+rVV10 forces at displaced structures, for vibrations, in the DFT code (94 atoms): 699 s on 8 vCPUs (AMD EPYC).", "r²SCAN+rVV10 single point, 2 runs (94 atoms): 94 to 519 s each on 8 vCPUs (AMD EPYC, Intel Xeon).", "rev-vdW-DF2 and RPBE single points (94 atoms): 99 s on 8 vCPUs (Intel Xeon).", "HSE06 single point (94 atoms): 665 s on 8 vCPUs (Intel Xeon).", "ωB97M-V single point (94 atoms): 1,662 s on 8 vCPUs (Intel Xeon)."]}